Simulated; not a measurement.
{"property": "capture of carriers at a defect's level", "host": "silicon", "formula": "Si", "space_group": "Fd-3m", "defect": "Al on a site of Si next to an interstitial Cr", "symbol": "Al_Si–Cr_i", "level": "(+1/0)", "series": ["Capture at the levels of Al_Si–Cr_i in silicon", "Capture at the (+1/0) level of Al_Si in silicon, alone and with a neighbouring defect", "Capture at the (+1/0) level of Cr_i in silicon, alone and with a neighbouring defect"], "method": "Every value is calculated by DFT, and not measured, in our plane-wave PAW DFT code. Each is under its method's name: the screened hybrid HSE06; DD-r²SCAN, which is r²SCAN with a share of 1/ε∞ = 0.089 of unscreened exact exchange; the middle-range hybrid HISS; or plain r²SCAN, whose gap is too narrow. The cell has 216 sites, on r²SCAN's lattice, with a shifted 2×2×2 k-mesh and smooth cutoffs centred on 390 eV (HSE06 and HISS) and 480 eV (DD-r²SCAN and r²SCAN). Each charge's start came from a search of many sites, shapes and spins in r²SCAN and HSE06, on an earlier build. HSE06 relaxed those starts. To find two states that a downhill path joins, one charge's structure is then given the other charge and relaxed. Each method relaxed both states at those spins, and followed each along the line through the minima, with closed shells kept unpolarised. Lower electronic states were searched for at both minima's structures, and not at the other points. The points take a looser SCF tolerance than the default, which moved a test's energy by under 0.2 meV. Where the carrier leaves its orbital on the defect, the difference of the two curves is extended as a straight line. Levels have Kumagai and Oba's correction (Phys. Rev. B 89, 195205), and count from that method's own band edges. Cross-sections follow Alkauskas, Yan and Van de Walle (Phys. Rev. B 90, 075202), on each method's anharmonic curves. All take HSE06's electron–phonon coupling with the bands within 26 meV of the edge, uncorrected for the cell's charge, and a point charge's Sommerfeld factor at HSE06's harmonic mean mass. That analysis is by our own code. There is no spin–orbit coupling, dispersion term, vibrational entropy or narrowing of the gap by vibrations.", "lab_check": {"result": "This kind missed most of the marks that were set before it was compared with measurements. Only its levels passed. The figures are HSE06's, mostly for Si, Ge and GaN, and no gate oxide or silicon nitride was checked.", "levels": "Passed in HSE06 and DD-r²SCAN, and missed in the other two. 55 of 57 were found, and missed by 0.13 eV on average (10% of the gap), and by up to 0.67. DD-r²SCAN's missed by 0.13, HISS's by 0.18 and r²SCAN's by 0.28. Differences within a host missed by 0.14 eV, which is 90% of their mean size, though those over 0.2 eV had the right sign in 93% of pairs. The only three in oxides (Ga₂O₃ and ZnO) were all about 0.4 eV too shallow (34 to 71% of their depth). HSE06's gaps of GaN and AlN are 8% too narrow, and the other hybrids' 5 to 16% too wide. Oxides' gaps may be further off.", "relaxation_energies": "Missed. 20 were too large by 0.17 eV on average (53% of the measured mean), as an offset and not a factor, and the other hybrids' were larger still. In GaN about 0.07 eV of that comes from how the measured ones are defined. Changes within a host were good to 28%, and those over 0.1 eV had the right sign in 96% of pairs. Ten phonon energies were 37% too low, largely as they leave out the ions beyond the cell.", "light": "Missed. All 16 energies were too low, by 0.45 eV on average (17%; DD-r²SCAN's missed by 12% and HISS's by 11%) and by up to 1.3 in ZnO, though changes over 0.2 eV within a host all had the right sign. Ten widths in GaN were within 11% on average, but their order was unreliable.", "cross_sections": "Missed badly. 30 of 44 got a value. The 16 that release under three times their relaxation energy were off by a median factor of 10, and by up to 10⁵. The other 14 were off by a median factor of about 6,000, and by up to 10¹⁰ or more, nearly all too low, as were all 7 at attractive centres.", "barriers": "Missed. The cross-sections' own had a value for only 11, which missed by 0.02 eV on average, or as much as their size. Of the 16 classical barriers on the curves, 8 were under 0.1 eV, and the rest were 0.12 to 2.3 eV. So a high barrier or a small cross-section here doesn't show that the real capture is slow."}, "known_error": "A random sample, of 69 levels of 25 defects, was repeated in HSE06 in a cell about twice as large, at one k-point. In gaps over 2 eV the levels moved by 0.3% of the gap on average, the relaxation energies by 1.5% of their mean and the barriers by 5% of theirs. In narrower gaps those were 1.3%, 7% and 27%, the last mostly in a few cases. Cross-sections typically moved under twofold, but at worst by over 10⁵ (in Ge). By the later, fuller set of those repeats, about one in nine distances between the minima, and one in seven Huang–Rhys factors, moved by 10% or more. Searching 26 crossings in all coordinates changed their barriers by about 20% of their mean, and lowered 5 by over 0.1 eV. In a small cell, VASP's HSE06 repeated 172 sums of the two relaxation energies to 0.3% of their mean in the wider gaps, and to 0.5% in the narrower. In one more it ended in another electronic state, and was 55% higher. A barrier that rests on an extended curve is rough. Searching 61 defects again, with three times the random moves, found a lower state at 7 of their 183 stable charges (4%).", "definitions": "Q is the mass-weighted distance along the straight line from the higher charge's minimum (x = 0) to the lower's (x = 1). A charge's relaxation energy is its energy at the other's structure above its own minimum. Its phonon energy is from the cell's curvature along Q about that minimum, and its Huang–Rhys factor counts the phonons in its relaxation. A barrier on the curves is the least classical energy at which the two states meet, with the carrier at its band's edge. Tunnelling or a crossing off the line can make a real activation energy far lower, and a repulsive centre's field adds to it. Marcus's is (released − λ)²/4λ, for the mean relaxation energy λ, where the two are within twofold. A capture is inverted if it releases more than the final charge's relaxation energy. Light's energies are vertical ones, between the level and that band's edge. They're given where they lie in the gap and both charges keep the carrier on the defect, and don't show that it glows. A width is at half height, for a Gaussian. It takes one vibration along the line for all those in the cell, and so is narrower than they would give wherever soft and stiff ones both take part. A cross-section is for direct capture by many phonons alone, into one final structure, and is the coefficient over √(3kT/m), with the density-of-states mass. It leaves out capture through excited or hydrogen-like states, other vibrations, Auger capture and light, so a real one can be far larger. The carrier is taken to be in its band, though many oxides trap holes by themselves. A host's atom between the sites, with an empty site beside it, has sometimes just swung aside by about 1 Å, with its bonds whole. A small v is a vacancy.", "notes_with_values_in_HSE06_unless_they_name_another_method": ["Some of these results are doubtful; see the notes after them."], "band_gap_eV": {"HSE06": 1.14, "DD-r²SCAN": 1.15, "HISS": 1.42, "r²SCAN": 0.77}, "level_above_valence_band_eV": {"HSE06": 0.28, "DD-r²SCAN": 0.27, "HISS": 0.4, "r²SCAN": 0.13}, "distance_between_the_minima_u½Å": {"HSE06": 1.05, "DD-r²SCAN": 0.99, "HISS": 1.07, "r²SCAN": 0.9}, "longest_move_of_an_atom_Å": {"HSE06": 0.07, "DD-r²SCAN": 0.06, "HISS": 0.07, "r²SCAN": 0.06}, "states": [{"charge": 1, "net_spin_μB": 4, "structure_in_HSE06": "One Al lies on a 4-fold site of Si, with 4 Si at 2.36 to 2.54 Å and 1 Cr at 2.48 Å. One Cr lies between the sites, with 1 Al at 2.48 Å and 9 Si at 2.53 to 2.83 Å. Those two atoms are 2.48 Å apart.", "relaxation_energy_eV": {"HSE06": 0.07, "DD-r²SCAN": 0.06, "HISS": 0.07, "r²SCAN": 0.05}, "phonon_energy_meV": {"HSE06": 23, "DD-r²SCAN": 23, "HISS": 23, "r²SCAN": 23}, "Huang_Rhys_factor": {"HSE06": 2.9, "DD-r²SCAN": 2.5, "HISS": 3.1, "r²SCAN": 2.1}}, {"charge": 0, "net_spin_μB": 5, "structure_in_HSE06": "One Al lies on a 4-fold site of Si, with 4 Si at 2.36 to 2.49 Å and 1 Cr at 2.51 Å. One Cr lies between the sites, with 9 Si at 2.50 to 2.77 Å and 1 Al at 2.51 Å. Those two atoms are 2.51 Å apart.", "relaxation_energy_eV": {"HSE06": 0.07, "DD-r²SCAN": 0.07, "HISS": 0.08, "r²SCAN": 0.05}, "phonon_energy_meV": {"HSE06": 23, "DD-r²SCAN": 24, "HISS": 24, "r²SCAN": 24}, "Huang_Rhys_factor": {"HSE06": 3.1, "DD-r²SCAN": 2.8, "HISS": 3.3, "r²SCAN": 2.3}}], "electron_capture": {"reaction": "Al_Si–Cr_i(+1) + e⁻ → Al_Si–Cr_i(0)", "centre": "attractive", "energy_released_eV": {"HSE06": 0.86, "DD-r²SCAN": 0.88, "HISS": 1.02, "r²SCAN": 0.64}, "barrier_rests_on_an_extended_curve_in": "DD-r²SCAN and r²SCAN", "barrier_on_the_curves_eV": {"HSE06": "over 2.5", "DD-r²SCAN": "over 2.5", "HISS": "over 2.5", "r²SCAN": 1.85}, "Marcus's_barrier_eV": {"HSE06": 2.27, "DD-r²SCAN": "over 2.5", "HISS": "over 2.5", "r²SCAN": 1.7}, "emitted_light_eV": {"HSE06": 0.79, "DD-r²SCAN": 0.82, "HISS": 0.94, "r²SCAN": 0.59}, "its_width_at_0_K_eV": {"HSE06": 0.1, "DD-r²SCAN": 0.09, "HISS": 0.1, "r²SCAN": 0.09}, "absorbed_light_that_frees_the_carrier_eV": {"HSE06": 0.93, "DD-r²SCAN": 0.94, "HISS": 1.09, "r²SCAN": 0.69}, "doubts_on_the_cross_section": "In HSE06 the capture releases over three times its relaxation energy, where one vibration gives far too little, and other routes usually take over. An attractive centre often captures much faster through its hydrogen-like states.", "direct_multiphonon_cross_section_at_300_K_cm²": {"HSE06": "under 1e-24", "DD-r²SCAN": "under 1e-24", "HISS": "under 1e-24", "r²SCAN": "under 1e-24"}, "in_HSE06": {"coupling_eV_per_u½Å": 0.0096, "coupling_taken_at": "Al_Si–Cr_i(+1)", "Sommerfeld_factor_at_300_K": 7.4}}, "hole_capture": {"reaction": "Al_Si–Cr_i(0) + h⁺ → Al_Si–Cr_i(+1)", "centre": "neutral", "energy_released_eV": {"HSE06": 0.28, "DD-r²SCAN": 0.27, "HISS": 0.4, "r²SCAN": 0.13}, "barrier_rests_on_an_extended_curve_in": "HSE06, DD-r²SCAN, HISS and r²SCAN", "barrier_on_the_curves_eV": {"HSE06": "0.2 to 0.3, by where the extension begins", "DD-r²SCAN": "0.2 to 0.3, by where the extension begins", "HISS": "0.3 to 0.6, by where the extension begins", "r²SCAN": 0.06}, "Marcus's_barrier_eV": {"HSE06": 0.16, "DD-r²SCAN": 0.17, "HISS": 0.35, "r²SCAN": 0.03}, "emitted_light_eV": {"HSE06": 0.22, "DD-r²SCAN": 0.21, "HISS": 0.33, "r²SCAN": 0.09}, "its_width_at_0_K_eV": {"r²SCAN": 0.06}, "absorbed_light_that_frees_the_carrier_eV": {"HSE06": 0.35, "DD-r²SCAN": 0.33, "HISS": 0.48, "r²SCAN": 0.19}, "direct_multiphonon_cross_section_at_300_K_cm²": {"r²SCAN": 1.8e-15}, "in_HSE06": {"coupling_eV_per_u½Å": 0.013, "coupling_taken_at": "Al_Si–Cr_i(+1)", "Sommerfeld_factor_at_300_K": 1.0}}, "agreement_between_methods": {"the_level_lies": {"in the gap's lower half": "HSE06, DD-r²SCAN, HISS and r²SCAN"}, "the_electron's_capture_is": {"inverted": "HSE06, DD-r²SCAN, HISS and r²SCAN"}, "the_hole's_capture_is": {"inverted": "HSE06, DD-r²SCAN, HISS and r²SCAN"}, "range_of_λ_among_the_hybrids_as_percent_of_its_mean": 19}, "atoms_in_HSE06": {"orbital_that_takes_the_carrier": "By Löwdin's projections at x = 0.5 and one k-point, which can make like atoms differ, it has 40% on Cr1 (mostly d), 9% on Al1 (mostly p), 6% on Si7 (mostly p) and 5% on Si5 (mostly p), and 7% on the half of the atoms that is furthest from the defect.", "bonds_and_near_distances_that_change_most_Å_from_+1_to_0": ["Si7–Cr1 2.655 → 2.724", "Si5–Cr1 2.658 → 2.724", "Si10–Cr1 2.834 → 2.773", "Si7–Al1 2.544 → 2.486", "Si5–Al1 2.542 → 2.486", "Si6–Cr1 2.542 → 2.504"], "columns": "atom | place at x = 0, in Å from the defect's middle | move to x = 1, in Å | moments at x = 0 and 1, in μB", "nearest_atoms": ["Cr1 | -0.75 0.70 0.70 | -0.02 0.04 0.04 | 3.43 3.73", "Al1 | 0.75 -0.70 -0.70 | -0.06 -0.01 -0.01 | 0.01 0.09", "Si1 | 2.05 -2.09 -2.09 | -0.01 0.02 0.02 | 0.00 0.01", "Si2 | 1.99 0.81 0.81 | -0.04 -0.01 -0.01 | 0.06 0.07", "Si3 | -2.27 2.21 -0.64 | 0.04 0.00 -0.02 | 0.07 0.10", "Si4 | -2.27 -0.64 2.21 | 0.04 -0.02 0.00 | 0.07 0.10", "Si5 | -0.87 0.81 -1.95 | 0.04 -0.01 -0.03 | 0.01 0.07", "Si6 | 0.65 2.20 2.21 | -0.01 0.01 0.01 | 0.07 0.10", "Si7 | -0.87 -1.95 0.82 | 0.04 -0.03 -0.01 | 0.01 0.07", "Si8 | -0.79 3.50 0.78 | 0.00 0.01 0.00 | 0.04 0.07", "Si9 | -0.79 0.78 3.50 | 0.00 0.00 0.01 | 0.04 0.07", "Si10 | -3.58 0.77 0.77 | 0.04 0.00 0.00 | 0.05 0.07"]}, "curves_in_HSE06": {"columns": "x | Q in u½Å | the cell's energy in eV above its own minimum, of Al_Si–Cr_i(+1) | of Al_Si–Cr_i(0). Brackets mark a point that the curve leaves out, as one charge's electrons are changing their state there or before it, and a dash one that wasn't obtained.", "points": ["-5.94 | -6.24 | 2.596 | 3.366", "-4.39 | -4.61 | 1.404 | 2.054", "-2.92 | -3.06 | 0.608 | 1.089", "-1.44 | -1.51 | 0.144 | 0.423", "0.00 | 0.00 | 0.000 | 0.071", "0.25 | 0.26 | 0.004 | 0.040", "0.50 | 0.52 | 0.017 | 0.018", "0.75 | 0.79 | 0.038 | 0.004", "1.00 | 1.05 | (0.066) | 0.000", "2.40 | 2.52 | (0.238) | 0.139", "3.91 | 4.10 | – | 0.597", "5.47 | 5.74 | – | 1.394", "7.13 | 7.48 | – | 2.589"]}, "host_crystal": {"primitive_cell_Å": ["0.0000 2.7221 -2.7221", "-2.7221 -2.7221 0.0000", "0.0000 2.7221 2.7221"], "supercell_matrix": [[-3, -6, -3], [-3, 0, 3], [-3, 0, -3]], "nearest_image_Å": 16.3, "means_over_directions_in_HSE06": {"optical_permittivity": 11.22, "static_permittivity": 11.2}, "masses_of_one_band_and_valley_in_HSE06": {"electron": {"density_of_states": 0.32, "harmonic_mean": 0.26}, "hole": {"density_of_states": 0.57, "harmonic_mean": 0.22}}}, "notes_on_the_results": {"notes_with_values_in_HSE06_unless_they_name_another_method": ["In HSE06, DD-r²SCAN and HISS the range of the hole's barrier includes an extension from a point at which two orbitals seem to mix, which tends to be too high.", "In HSE06, DD-r²SCAN and HISS the carrier changes its orbital on the defect between the minima. The curves keep to one orbital, so barriers beyond that change are less sure."]}, "run_times": ["HSE06 relaxation and search for lower electronic states in our DFT code, 3 runs (217 atoms): 92 to 132 s each on one H100.", "HSE06 in our DFT code: both charges' relaxations, the points of both curves, and the searches for lower electronic states (217 atoms): 697 s on one H100.", "HSE06 relaxation of the perfect supercell, and band edges in the primitive cell, in our DFT code (216 atoms): 16 s on one H200.", "HSE06 electron–phonon couplings with the band edges in our DFT code (217 atoms): 578 s on one H100.", "DD-r²SCAN in our DFT code: both charges' relaxations, the points of both curves, and the searches for lower electronic states (217 atoms): 1,126 s on one H100.", "DD-r²SCAN relaxation of the perfect supercell, and band edges in the primitive cell, in our DFT code (216 atoms): 21 s on one H100.", "HISS in our DFT code: both charges' relaxations, the points of both curves, and the searches for lower electronic states (217 atoms): 841 s on one H100.", "HISS relaxation of the perfect supercell, and band edges in the primitive cell, in our DFT code (216 atoms): 29 s on one H200.", "r²SCAN in our DFT code: both charges' relaxations, the points of both curves, and the searches for lower electronic states (217 atoms): 5,965 s on 32 vCPUs (AMD EPYC 9755).", "r²SCAN relaxation of the perfect supercell, and band edges in the primitive cell, in our DFT code (216 atoms): 62 s on 32 vCPUs (AMD EPYC)."]}